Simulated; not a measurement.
{"formula": "Ni6Al2B", "space_group": "Fm-3m", "property": "orbital make-up of the electronic states", "method": {"name": "r²SCAN, with Löwdin's projections of the states", "program": "our DFT code", "known_error": "In our tests on 61 crystals, our DFT code and VASP agreed within 0.05 eV on a centre and 1 point on a share nine times in ten, but another choice of orbitals often changes a share by 10 to 60% of itself, and typically moves a centre by 0.1 eV, or by 0.3 for an early metal's d and 0.7 for a metal's p."}, "notes": ["Our DFT code projects the states on free atoms' orbitals, made orthogonal by Löwdin's method, and our own script averages over energy, so counts and shares are approximate.", "A shell's centre is the mean energy of the middle 80% of its filled states, over all its element's atoms, and its marks are the means around their 10% and 90% points. Its count includes its share of the bonds, so a formally empty shell has one too.", "Energies are from the Fermi level, and states are counted down to −12 eV, or −17 for Al 3p and B 2p. A shell may have gaps between its marks, so its centre is a mean and needn't be a level. Weight in a distant band can pull a mark far out, and the centre too.", "Densities of states are of both spins, and are converged to about 5%, except beside narrow peaks and in dips. Those at the Fermi level are averaged over about 0.1 eV, so beside a steep edge they take in its tail.", "The rest of the states lies in shells that aren't named, such as most elements' outer s, or in no orbital, as between the atoms. Most metals' empty p shells aren't projected on, so their neighbours' counts and shares take in part of that weight."], "structure": {"cell": {"a": 7.259}, "sites": [["Ni", "24e", 0.26, 0, 0], ["Al", "8c", 0.25, 0.25, 0.25], ["B", "4a", 0, 0, 0]], "relaxed_in": "r²SCAN", "starting_structure": "a calculated one from the Alexandria database"}, "values": {"filled_shells": {"Ni 3d": {"electrons_per_atom": 8.9, "centre_eV": -2.46, "lower_mark_eV": -4.5, "upper_mark_eV": -1.1}, "Al 3p": {"electrons_per_atom": 2.4, "centre_eV": -4.44, "lower_mark_eV": -8.2, "upper_mark_eV": -2.0}, "B 2p": {"electrons_per_atom": 2.7, "centre_eV": -5.4, "lower_mark_eV": -8.0, "upper_mark_eV": -2.5}}, "states_at_the_fermi_level_per_eV_per_atom": 0.53, "mean_states_per_eV_per_atom_in_ranges_from_the_fermi_level": {"−1.5 to 0 eV": 0.94, "−0.3 to 0 eV": 0.27, "0 to 0.3 eV": 0.62, "0 to 1.5 eV": 0.37}, "shares_at_the_fermi_level_percent": {"Ni 3d": 75, "Al 3p": 15, "B 2p": 4, "the rest": 6}, "states_at_the_fermi_level_per_eV_per_atom_of_its_element": {"Ni 3d": 0.59, "Al 3p": 0.36, "B 2p": 0.19}}, "ground_state": {"method": "r²SCAN", "program": "our DFT code", "energy_above_hull_meV_per_atom": 13, "magnetic_order": "none"}, "notes_on_the_results": {"notes": ["Within 1.5 eV of the Fermi level the density of states, per eV and atom and averaged over about 0.1 eV, is highest (2.72) at the lower end of that range. Within 1.5 eV of the Fermi level it is lowest (0.11) at −0.40 eV."]}, "run_times": {"this_property": ["Our DFT code, r²SCAN single point with density of states (9 atoms, 9×9×9 k-mesh, 16×16×16 k-mesh for the density of states): 23 s on 4 vCPUs (AMD EPYC)."]}}